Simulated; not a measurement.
{"formula": "Na2MgGeBr6", "space_group": "R3", "property": "electric field gradients and quadrupole couplings", "method": {"name": "r²SCAN+rVV10", "program": "dft", "known_error": "In our tests on 74 crystals, 83 quadrupole couplings of various elements lay typically 10% from the measured ones, and within 25% four times in five, though small ones can be far off."}, "notes": ["The gradients are for atoms at rest. Vzz is the tensor's principal value of largest size. A coupling is the size of eQVzz/h, for the isotope's tabulated quadrupole moment Q (Stone, IAEA, INDC(NDS)-0833, 2021). A site's number counts its element's sites in the structure's order.", "The remaining notes are on the crystal's structure and ground state.", "The gap of a halide in r²SCAN+rVV10 is typically 25 to 35% too narrow, by our tests."], "values": {"sites": {"Na1": {"Vzz_1e21_V_per_m2": 0.24, "asymmetry": 0.0, "isotope": "23Na", "quadrupole_coupling_size_MHz": 0.591, "highest_NQR_line_MHz": 0.296}, "Na2": {"Vzz_1e21_V_per_m2": 0.23, "asymmetry": 0.0, "isotope": "23Na", "quadrupole_coupling_size_MHz": 0.572, "highest_NQR_line_MHz": 0.286}, "Mg": {"Vzz_1e21_V_per_m2": 0.121, "asymmetry": 0.0, "isotope": "25Mg", "quadrupole_coupling_size_MHz": 0.582, "highest_NQR_line_MHz": 0.175}, "Ge": {"Vzz_1e21_V_per_m2": -0.028, "asymmetry": 0.0, "isotope": "73Ge", "quadrupole_coupling_size_MHz": 0.131, "highest_NQR_line_MHz": 0.022}, "Br1": {"Vzz_1e21_V_per_m2": 17.1, "asymmetry": 0.43, "Vzz_axis": "at 20° to its shortest bond (to Mg)", "isotope": "79Br", "quadrupole_coupling_size_MHz": 127, "highest_NQR_line_MHz": 65.6}, "Br2": {"Vzz_1e21_V_per_m2": 21.1, "asymmetry": 0.34, "Vzz_axis": "towards a neighbouring Ge", "isotope": "79Br", "quadrupole_coupling_size_MHz": 158, "highest_NQR_line_MHz": 80.4}}}, "structure": {"cell": {"a": 7.103, "c": 18.95}, "sites": [["Na", "3a", 0, 0, 0], ["Na", "3a", 0, 0, 0.4944], ["Mg", "3a", 0, 0, 0.6949], ["Ge", "3a", 0, 0, 0.1968], ["Br", "9b", 0.002, 0.3695, 0.4339], ["Br", "9b", 0.0449, 0.695, 0.2709]], "relaxed_in": "r²SCAN+rVV10", "starting_structure": "a calculated one from the Alexandria database"}, "ground_state": {"method": "r²SCAN+rVV10", "program": "dft", "energy_above_hull_meV_per_atom": 44, "magnetic_order": "none"}, "notes_on_the_results": {"notes": ["By Löwdin's projections, Br1's p orbital along the axis of Vzz holds 1.77 electrons, and the two across it 1.93 each on average; Br2's p orbital along the axis of Vzz holds 1.71 electrons, and the two across it 1.92 each on average. These counts move charge from anions to cations, so they compare only between sites with like neighbours, and to about 0.03 electron. In our tests such counts followed large changes of a gradient, but not always those of about 10%."]}, "run_times": {"this_property": ["r²SCAN+rVV10 single point with electric field gradients (10 atoms, 162 k-points): 45 s on 4 vCPUs (Intel Xeon).", "r²SCAN+rVV10 single point (10 atoms, 162 k-points): 53 s on 4 vCPUs (Intel Xeon).", "Together these used 6.5 vCPU-minutes."]}}